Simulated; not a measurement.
{"formula": "NpAsS", "space_group": "P2_1/m", "property": "orbital make-up of the electronic states", "method": {"name": "r²SCAN, with Löwdin's projections of the states", "program": "our DFT code", "known_error": "In our tests on 61 crystals, our DFT code and VASP agreed within 0.05 eV on a centre and 1 point on a share nine times in ten, but another choice of orbitals often changes a share by 10 to 60% of itself, and typically moves a centre by 0.1 eV, or by 0.3 for an early metal's d and 0.7 for a metal's p."}, "notes": ["Our DFT code projects the states on free atoms' orbitals, made orthogonal by Löwdin's method, and our own script averages over energy, so counts and shares are approximate.", "A shell's centre is the mean energy of the middle 80% of its filled states, over all its element's atoms, and its marks are the means around their 10% and 90% points. Its count includes its share of the bonds, so a formally empty shell has one too.", "Energies are from the Fermi level, and states are counted down to −12 eV, or −17 for Np 6d, As 4s, As 4p and S 3p. A shell may have gaps between its marks, so its centre is a mean and needn't be a level. Weight in a distant band can pull a mark far out, and the centre too.", "In reality the 5f states of Np are much changed by spin–orbit coupling and by correlation, which are left out, so their figures are only a rough guide.", "Densities of states are of both spins, and are converged to about 5%, except beside narrow peaks and in dips. Those at the Fermi level are averaged over about 0.1 eV, so beside a steep edge they take in its tail.", "The rest of the states lies in shells that aren't named, such as most elements' outer s, or in no orbital, as between the atoms. Most metals' empty p shells aren't projected on, so their neighbours' counts and shares take in part of that weight.", "The d shell of Np is wide enough to take in part of the neighbours' states, so its weight in the filled states and at the Fermi level can be too high.", "The remaining notes are on the crystal's structure and ground state.", "A partly filled 5f shell has several states in r²SCAN, and a calculation can end in one that is up to 0.1 eV per atom above the lowest, with another gap and another ranking of the magnetic orders. In our tests, r²SCAN's volumes for metals with moments on uranium, plutonium or americium ran from 6% too small to 15% too large. An order of the 5f electrons can distort a crystal far more here than it really does: in our tests it strained a cubic one by 3.5%.", "The ground state's moments on neptunium are the spins alone, without the orbital moments that spin–orbit coupling brings. The real moments on neptunium, and their order, may be quite different, and in many such metals they vanish.", "DFT can miss strong correlation in the 5f bands of neptunium, so the real states at the Fermi level may be quite different.", "r²SCAN can give a metal moments that are too large, or that the real one lacks, and can choose the wrong order."], "caution": "The crystal's structure or ground state is in some doubt; see the notes after the results.", "values": {"filled_shells": {"Np 6d": {"electrons_per_atom": 2.1, "centre_eV": null, "lower_mark_eV": null, "upper_mark_eV": -1.4}, "Np 5f": {"electrons_per_atom": 4.2, "centre_eV": -0.77, "lower_mark_eV": -2.1, "upper_mark_eV": -0.4}, "As 4s": {"electrons_per_atom": 1.6, "centre_eV": -10.92, "lower_mark_eV": -13.2, "upper_mark_eV": -5.8}, "As 4p": {"electrons_per_atom": 3.3, "centre_eV": -3.28, "lower_mark_eV": null, "upper_mark_eV": -1.4}, "S 3p": {"electrons_per_atom": 4.5, "centre_eV": -3.71, "lower_mark_eV": -5.1, "upper_mark_eV": -2.3}}, "states_at_the_fermi_level_per_eV_per_atom": 0.11, "mean_states_per_eV_per_atom_in_ranges_from_the_fermi_level": {"−1.5 to 0 eV": 0.97, "−0.3 to 0 eV": 0.26, "0 to 0.3 eV": 0.086, "0 to 1.5 eV": 0.62}, "shares_at_the_fermi_level_percent": {"Np 5f": 48, "As 4p": 27, "Np 6d": 12, "S 3p": 7, "As 4s": 5, "the rest": 2}, "states_at_the_fermi_level_per_eV_per_atom_of_its_element": {"Np 6d": 0.039, "Np 5f": 0.16, "As 4s": 0.016, "As 4p": 0.089, "S 3p": 0.022}}, "structure": {"cell": {"a": 3.946, "b": 3.898, "c": 8.544, "beta": 90.72}, "sites": [["Np", "2e", 0.2397, 0.25, 0.29], ["As", "2e", 0.7108, 0.25, 0.005], ["S", "2e", 0.2545, 0.25, 0.6299]], "relaxed_in": "r²SCAN", "starting_structure": "a calculated one from the Materials Project"}, "ground_state": {"method": "r²SCAN", "program": "our DFT code", "energy_above_hull_meV_per_atom": 0, "magnetic_order": "ferromagnetic", "kind_of_order_is_decided_in_this_method": false}, "notes_on_the_results": {"notes": ["Part of Np 6d lies far down, among the s bands, which pull its lower mark down to −12.8 eV, and can pull its centre too, which comes out at −4.68 eV, so neither is given as a value.", "Part of As 4p lies far down, among the s bands, which pull its lower mark down to −7.5 eV, so that isn't given as a value.", "Within 1.5 eV of the Fermi level the density of states, per eV and atom and averaged over about 0.1 eV, is highest (2.96) at −0.80 eV. It stays above half of that from −0.93 to −0.63 eV. Within 1.5 eV of the Fermi level it is lowest (0.082) at +0.10 eV.", "The remaining notes are on the crystal's structure and ground state.", "The crystal's relaxation began in space group P4/nmm with 6 atoms in the primitive cell, and didn't keep that symmetry.", "The magnetic order is undecided, since the lowest states are too close to rank with confidence.", "Spin–orbit coupling takes the ground state's density of states at the Fermi level from 0.11 to 0.15 per eV per atom."]}, "run_times": {"this_property": ["Our DFT code, r²SCAN single point with density of states (12 atoms, 180 k-points, 1,224-point k-mesh for the density of states, spin-polarised): 1.9 min on 16 vCPUs (AMD EPYC)."]}}